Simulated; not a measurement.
{"formula": "Sr6AgZn", "space_group": "I4/mmm", "property": "plasma frequency and Fermi velocity", "method": {"name": "r²SCAN", "program": "The DFT code and BoltzTraP2 26.3.1", "known_error": "In our tests on 28 metals, its plasma frequencies missed the measured ones by 13% in the median and were mostly too high, most of all in the magnets Fe and FeSn, at 1.7 and 2.6 times the measured."}, "notes": ["BoltzTraP2 interpolated the bands from 161 irreducible k-points. The sums over the Fermi surface are at 300 K, without spin–orbit coupling. The plasma frequency is Drude's, unscreened. All electrons are taken to have one mean free path λ, which isn't calculated. Correlations that make electrons heavier are left out.", "These are the figures of the magnetic order that is given, and can change much with that order."], "values": {"plasma_frequency_eV": 2.65, "rms_fermi_velocity_1e5_m_per_s": 4.56, "resistivity_times_mean_free_path_1e-16_ohm_m2": 33.9, "lowest_plasma_frequency_eV": 2.14, "highest_plasma_frequency_eV": 2.87, "resistivity_times_mean_free_path_along_best_axis_1e-16_ohm_m2": 30.0, "resistivity_times_mean_free_path_along_worst_axis_1e-16_ohm_m2": 46.0}, "structure": {"cell": {"a": 5.666, "c": 21.032}, "sites": [["Sr", "4e", 0, 0, 0.2506], ["Sr", "8g", 0, 0.5, 0.0888], ["Ag", "2a", 0, 0, 0], ["Zn", "2b", 0, 0, 0.5]], "relaxed_in": "r²SCAN", "starting_structure": "a calculated one from the Alexandria database"}, "ground_state": {"method": "r²SCAN", "program": "dft", "energy_above_hull_meV_per_atom": null, "magnetic_order": "antiferromagnetic", "kind_of_order_is_decided_in_this_method": false}, "notes_on_the_results": {"notes": ["The plasma frequency is 2.87 eV in the ab plane and 2.14 along c, with a root mean square of 2.65. On their own k-mesh, these sums have 0.55 states per eV and atom at the Fermi level.", "The resistivity times λ is 30.0 × 10⁻¹⁶ Ω m² in the ab plane and 46.0 along c, with a harmonic mean of 33.9.", "The remaining notes are on the crystal's structure and ground state.", "The magnetic order is undecided, since the lowest states are too close to rank with confidence. The spin density's absolute value adds up to 2.29 μB per formula unit, and the moments within atomic spheres, without their signs, to 0.08. Before it's relaxed, this state lies 9.8 meV per atom below the one without spin. Another pattern of the spins is too close in energy to rank, so the pattern is in doubt, and with it the bands near the Fermi level. DFT often gives a metal weak moments that the real one lacks, so this one's may not be real.", "The energy above the hull has no value, since the competing phases weren't searched for spins that no one atom holds, which could lower them too."]}, "run_times": {"this_property": ["r²SCAN single point with band energies, 5 runs (8 atoms, 288 k-points, spin-polarised): from 3.1 min (bands at 161 k-points) to 7.2 min (bands at 320 k-points) on 4 vCPUs (Intel Xeon), summing to 24 min.", "BoltzTraP2, band interpolation and Boltzmann transport, 3 runs (8 atoms): from 5 s (16 bands, 87 irreducible k-points) to 6 s (14 bands, 161 irreducible k-points) on 4 vCPUs (AMD EPYC), summing to 17 s.", "Together these used 96 vCPU-minutes."]}}